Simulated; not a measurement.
{"formula": "ZnGaON", "space_group": "Pca2_1", "property": "point defect", "of": {"defect": "S on N's site"}, "method": {"name": "HSE06 supercell at one k-point, with the atoms held where r²SCAN left them after a search in PBEsol, and corrected for its size", "program": "VASP 6.6.1, with our DFT code for the band gap and the permittivities, and pydefect 0.10.1 for the correction"}, "notes": ["Charges from +1 to −1 were calculated, in a supercell of 64 atoms whose images lie 10.0 Å apart. There, at one mean-value k-point, away from Γ, VASP relaxed eleven defect structures with PBEsol, and then, with r²SCAN, the best at each charge that the defect held. A relaxation stops, often at its first step in the second functional, once it is predicted to gain under 4 meV more in the first or 8 meV in the second, and that gain is counted. One that runs out of steps may have up to 50 meV left. The size correction (after Kumagai and Oba) uses a static permittivity of 9.0 to 10.6 by axis.", "Only the nearest neighbours are listed, so longer bonds may be left out.", "The remaining notes are on the crystal's structure and ground state.", "The gap of an oxide of Zn, Cd, In or tetravalent Sn in r²SCAN is often half the real one."], "caution": "Some of these results are doubtful; see the notes after them.", "structure": {"cell": {"a": 5.561, "b": 6.41, "c": 5.206}, "sites": [["Zn", "4a", 0.0792, 0.1336, 0], ["Ga", "4a", 0.0876, 0.6168, 0.0008], ["O", "4a", 0.0735, 0.1325, 0.3904], ["N", "4a", 0.0905, 0.6184, 0.3694]], "relaxed_in": "r²SCAN", "starting_structure": "a calculated one from the Open Quantum Materials Database"}, "values": {"host_band_gap_eV": 2.68, "stable_charges": [1, 0], "transition_levels": [{"charges": "+1/0", "above_valence_band_eV": 2.65, "below_conduction_band_eV": 0.03, "kind": "shallow donor"}]}, "ground_state": {"method": "r²SCAN", "program": "our DFT code", "energy_above_hull_meV_per_atom": 10, "magnetic_order": "none"}, "notes_on_the_results": {"notes": ["VASP then ran HSE06 on two of the defect's structures and on the perfect cell, with the atoms held. Those are the states that were stable in r²SCAN or might become so, and the hybrid hasn't tested any other charge. The valence-band top is the perfect cell's highest level, moved by r²SCAN's step from its k-point to the true top, and the gap of 2.7 eV is HSE06's by our DFT code.", "As the Fermi level rises through the gap, the defect's charge goes from +1 to 0. (+1/0) is shallow: no deeper state of its electron was found, and a hydrogen-like model with a calculated band mass of 0.2 free-electron masses binds it by roughly 0.029 eV. No negative state was found to be stable in the gap.", "Counting from the valence-band top, the study from r²SCAN's energies, in the same gap, has (+1/0) shallow, about 0.029 eV from the conduction-band bottom by a hydrogen-like model.", "At a charge of +1, it has 3 Ga at 2.26 Å and 1 Zn at 2.26 Å, where N had 3 Ga at 1.92 Å and 1 Zn at 1.97 Å.", "In HSE06 some of the charge is in a band at a charge of 0, so that state is left out.", "At a charge of −1 the extra electrons spread widely from each of the search's usual starting structures that settled in PBEsol, whose conduction band lies too low. So four distorted starting structures were relaxed again at a k-point where that band lies 0.93 eV higher. The lowest structure that kept those electrons localised was relaxed in r²SCAN at the usual k-point, and kept them there too.", "These further numbers aren't settled. A state at a charge of 0 isn't counted, since some of the charge is in a band. If it is counted, then by HSE06's own states, at +1 and 0, (+1/0) lies 0.87 eV inside the conduction band. The energy of so spread an electron depends on the cell. At its one k-point, the perfect crystal's lowest empty level lies 1.25 eV above the conduction-band bottom, and the electron gains up to 0.18 eV by exchange with itself.", "A shallow level's depth isn't the hybrid's own, since the model takes its mass and permittivity from the study in r²SCAN. HSE06 often makes so wide a gap too narrow, by a few tenths of an eV or, in the widest, by over 2 eV, so levels may lie further from one edge or both than is given, and one just inside the true gap may be missed.", "The remaining notes are on the crystal's structure and ground state.", "The crystal lies 10 meV per atom above another structure of this formula, one from our own calculations in space group P3m1."], "on_the_method": {"known_error": "Twenty donors' levels were 0.13 eV from measured ones on average, but the eight deeper than 0.1 eV were 0.3 off and the worst 1.2."}}, "run_times": {"this_property": ["Our DFT code, r²SCAN single point (16 atoms, 48 k-points): 11 s on 4 vCPUs (AMD EPYC).", "Our DFT code, HSE06 single point (16 atoms, 54 k-points): 50 s on 16 vCPUs (AMD EPYC).", "Our DFT code, r²SCAN single point with band energies (16 atoms, 108 k-points, bands at 4 k-points): 19 s on 4 vCPUs (AMD EPYC).", "Our DFT code, r²SCAN DFPT Γ-point phonons, permittivity and Born charges with their ground state (16 atoms, 96 k-points, further k-points of its own for the field's response): 70 s on 16 vCPUs (AMD EPYC).", "pydefect, finite-size charge corrections, 12 runs: 2 to 3 s each on 4 vCPUs (AMD EPYC), summing to 31 s.", "Its runs, timed or not, include those on the perfect crystal, and the semilocal search for the defect's structures."]}}